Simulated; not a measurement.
{"formula": "LaCrAsO", "space_group": "P4/nmm", "property": "shifts of the vibrations at Γ with pressure", "method": {"name": "harmonic modes at Γ, from force constants by displacements in r²SCAN, in cells with 2% less and more volume, with the shape and atoms relaxed, in the same magnetic order", "program": "The DFT code, with our own scripts for the modes and their slopes", "known_error": "In our only test on a metal, Sb, the slope was nearly twice the measured one, while in 14 insulators without moments, half of 62 measured slopes, all under 10 cm⁻¹ per GPa, were met within 0.4."}, "notes": ["A Grüneisen parameter is −d ln ν/d ln V, and a slope is that times the frequency over the bulk modulus, both at zero pressure and 0 K.", "In our tests, two codes' Grüneisen parameters differed by up to 0.15 for lines above 170 cm⁻¹, and mostly by up to 0.4 for those from 90 to 150, and none under 90 was compared. For a line near 90 cm⁻¹ that pressure softens fast, they were −5.9 and −4.4.", "In our tests on 20 non-magnetic metals in r²SCAN, 1.5 times the k-points along each axis changed the highest line's Grüneisen parameter by 3% or less in 18, and by 10 and 14% in the other two.", "The k-points can move a metal's low modes far: in our tests a denser mesh raised one by half in one metal, and made a large imaginary one real in another.", "The remaining notes are on the crystal's structure and ground state.", "r²SCAN can give a metal moments that are too large, or that the real one lacks, and can choose the wrong order."], "caution": "Some of these results are doubtful; see the notes after them.", "structure": {"origin_choice": 2, "cell": {"a": 4.076, "c": 9.102}, "sites": [["La", "2c", 0.25, 0.25, 0.3657], ["Cr", "2a", 0.75, 0.25, 0], ["As", "2c", 0.25, 0.25, 0.8349], ["O", "2b", 0.75, 0.25, 0.5]], "relaxed_in": "r²SCAN", "starting_structure": "a measured one from the Crystallography Open Database"}, "values": {"highest_mode_slope_cm-1_per_GPa": 5.0, "highest_mode_gruneisen_parameter": 0.91, "least_gruneisen_parameter_of_modes_from_50_cm-1": 0.64, "modes": [{"frequency_cm-1": 69, "symmetry": "Eu", "allowed_in": "infrared", "gruneisen_parameter": 4.1, "slope_cm-1_per_GPa": 3.6, "kinetic_energy_and_motion": "La 42%, As 29%, Cr 26%"}, {"frequency_cm-1": 97, "symmetry": "A2u", "allowed_in": "infrared", "gruneisen_parameter": 2.8, "slope_cm-1_per_GPa": 3.5, "kinetic_energy_and_motion": "La 44%, As 32%, Cr 23%"}, {"frequency_cm-1": 108, "symmetry": "Eg", "allowed_in": "Raman", "gruneisen_parameter": 0.7, "slope_cm-1_per_GPa": 1.0, "kinetic_energy_and_motion": "As 62%, Cr 24%"}, {"frequency_cm-1": 124, "symmetry": "Eg", "allowed_in": "Raman", "gruneisen_parameter": 1.5, "slope_cm-1_per_GPa": 2.4, "kinetic_energy_and_motion": "La 86%"}, {"frequency_cm-1": 160, "symmetry": "A1g", "allowed_in": "Raman", "gruneisen_parameter": 0.9, "slope_cm-1_per_GPa": 2.0, "kinetic_energy_and_motion": "As 81%, La 19%"}, {"frequency_cm-1": 201, "symmetry": "A1g", "allowed_in": "Raman", "gruneisen_parameter": 0.88, "slope_cm-1_per_GPa": 2.3, "kinetic_energy_and_motion": "La 81%, As 19%"}, {"frequency_cm-1": 213, "symmetry": "B1g", "allowed_in": "Raman", "gruneisen_parameter": 1.51, "slope_cm-1_per_GPa": 4.2, "kinetic_energy_and_motion": "Cr 100%; stretches Cr–As"}, {"frequency_cm-1": 229, "symmetry": "Eu", "allowed_in": "infrared", "gruneisen_parameter": 1.54, "slope_cm-1_per_GPa": 4.6, "kinetic_energy_and_motion": "Cr 55%, As 45%; stretches Cr–As"}, {"frequency_cm-1": 248, "symmetry": "A2u", "allowed_in": "infrared", "gruneisen_parameter": 0.97, "slope_cm-1_per_GPa": 3.1, "kinetic_energy_and_motion": "Cr 59%, As 40%; stretches Cr–As"}, {"frequency_cm-1": 250, "symmetry": "Eg", "allowed_in": "Raman", "gruneisen_parameter": 1.39, "slope_cm-1_per_GPa": 4.5, "kinetic_energy_and_motion": "Cr 70%, As 29%; stretches Cr–As"}, {"frequency_cm-1": 302, "symmetry": "B1g", "allowed_in": "Raman", "gruneisen_parameter": 0.88, "slope_cm-1_per_GPa": 3.4, "kinetic_energy_and_motion": "O 100%; stretches La–O"}, {"frequency_cm-1": 309, "symmetry": "Eu", "allowed_in": "infrared", "gruneisen_parameter": 1.37, "slope_cm-1_per_GPa": 5.5, "kinetic_energy_and_motion": "O 91%; stretches La–O"}, {"frequency_cm-1": 428, "symmetry": "A2u", "allowed_in": "infrared", "gruneisen_parameter": 0.64, "slope_cm-1_per_GPa": 3.5, "kinetic_energy_and_motion": "O 92%; stretches La–O"}, {"frequency_cm-1": 431, "symmetry": "Eg", "allowed_in": "Raman", "gruneisen_parameter": 0.91, "slope_cm-1_per_GPa": 5.0, "kinetic_energy_and_motion": "O 100%; stretches La–O"}], "bulk_modulus_GPa": 77, "percent_change_of_axes_for_1_percent_of_volume": {"a": 0.25, "c": 0.49}}, "ground_state": {"method": "r²SCAN", "program": "dft", "energy_above_hull_meV_per_atom": 0, "magnetic_order": "antiferromagnetic"}, "notes_on_the_results": {"notes": ["If it's really a metal, free electrons largely hide the infrared lines.", "A separate calculation of its harmonic spectrum, by frozen waves, found no imaginary mode at its own wavevectors."]}, "run_times": {"this_property": ["r²SCAN relaxation in a fixed cell, 5 runs (16 atoms, 288 k-points, spin-polarised): from 17 s (1 step) to 30 s (3 steps) on 16 vCPUs (AMD EPYC), summing to 2.1 min.", "r²SCAN finite-difference Γ-point phonons with their ground state, 3 runs (16 atoms, 288 k-points, spin-polarised): 16 to 21 min each on 16 vCPUs (AMD EPYC), summing to 53 min.", "Together these used 15 vCPU-hours."]}}